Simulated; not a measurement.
{"formula": "CuCrO2", "space_group": "R-3m", "property": "the electronic and static permittivities, Born charges and optical vibrations at Γ", "method": {"name": "the dielectric response, starting from the crystal as relaxed in r²SCAN+U (U = 1 eV on Cr)", "program": "our DFT code", "run_in": "PBEsol+U", "as_run": ["Perturbation theory here doesn't take r²SCAN+U with spin, so the crystal was relaxed again in PBEsol+U, with a U of 2.8 eV on Cr. Its cell is then 0.8% smaller, and its gap on the k-mesh is 1.77 eV."], "by_quantity": ["birefringence: PBEsol+U, of the electrons alone, at long wavelengths, on the crystal relaxed again in that, with a U of 2.8 eV on Cr; in size", "electronic permittivity, static permittivity: PBEsol+U, on the crystal relaxed again in that, with a U of 2.8 eV on Cr", "refractive index: PBEsol+U, of the electrons alone, at long wavelengths, on the crystal relaxed again in that, with a U of 2.8 eV on Cr"], "in_general": "Perturbation theory gives the electronic permittivity and Born charges, without dispersion corrections. Where it can't take the ground state's functional, the crystal is relaxed in another. Harmonic vibrations give the ions' part. Against measurements, r²SCAN's electronic permittivity was typically 5% off (HSE06's 2%), at worst 31% high or 66% low, and the top frequency 3%. Across 120 crystals, r²SCAN's static permittivity was typically 4% off below 20, and 21% above. Our DFT code gives the electrons' response and force constants. A repeat uses VASP. Our own scripts take slopes where VASP gives only forces or Berry phases, impose symmetry and sum rules, find the modes, and apply Gonze and Lee's formulas.", "caveats": ["In our tests on other crystals, without a U, PBEsol's electronic permittivity was typically 10% above measurement, and more at narrow gaps."]}, "notes": ["Our DFT code calculated the response to a field and the vibrations at Γ by perturbation theory in PBEsol+U, for the relaxed crystal, in its magnetic order and averaged over that order's domains."], "values": {"electronic_permittivity": 7.62, "static_permittivity": 10.3, "refractive_index": 2.761, "birefringence": 0.261, "lowest_optical_vibration_at_Γ_in_cm⁻¹": 144, "highest_vibration_at_Γ_without_the_longitudinal_shift_in_cm⁻¹": 690, "highest_vibration_at_Γ_with_the_longitudinal_shift_in_cm⁻¹": 744}, "structure": {"cell": {"a": 2.972, "c": 17.095}, "sites": [["Cu", "3a", 0, 0, 0], ["Cr", "3b", 0, 0, 0.5], ["O", "6c", 0, 0, 0.1074]], "relaxed_in": "r²SCAN+U (U = 1 eV on Cr)", "starting_structure": "a measured one from the Crystallography Open Database"}, "notes_on_the_results": {"notes": ["Perturbation theory here doesn't take r²SCAN+U with spin, so the crystal was relaxed again in PBEsol+U, with a U of 2.8 eV on Cr. Its cell is then 0.8% smaller, and its gap on the k-mesh is 1.77 eV. In our tests on other crystals, without a U, PBEsol's electronic permittivity was typically 10% above measurement, and more at narrow gaps.", "Electronic permittivity ε∞, with the ions held: 8.10 in the plane of a and b and 6.68 along c, with a mean of 7.62. Well below the gap and above the vibrations, the mean gives a refractive index of 2.761, and the birefringence is 0.261, with the lower index for a field along c.", "Born charges in e, as means over directions: Cu +0.83 (principal values +0.56, +0.56 and +1.39), Cr +3.06 (principal values +1.98, +3.60 and +3.60), O −1.95 (principal values −2.08, −2.08 and −1.68).", "Static permittivity, with the ions free and the cell held: 11.5 in the plane of a and b and 7.80 along c, with a mean of 10.3. Of the 2.67 that the ions add to the mean, 2.29 comes from the vibration at 513 cm⁻¹ (kinetic energy 67% O and 32% Cr) and 0.36 from that at 690 cm⁻¹ (78% O, 11% Cr and 11% Cu). The polar vibrations' mean frequency, weighted by what each adds and taken over inverse squares, is 529 cm⁻¹.", "Optical vibrations at Γ, without the longitudinal shift, in cm⁻¹: 144* (×2), 377*, 453 (×2), 513* (×2), 687, 690*. Those marked * are infrared-active. The lowest one's kinetic energy is 56% Cu, 33% Cr and 11% O, and the highest one's 78% O, 11% Cr and 11% Cu. With the field that a long polar wave brings, the highest frequency in any direction is 744 cm⁻¹."]}, "run_times": {"this_calculation": ["Our DFT code, PBEsol+U single point, 2 runs (8 atoms, spin-polarised): 3 s (100 k-points) and 11 s (420 k-points) on 4 vCPUs (AMD EPYC).", "Our DFT code, PBEsol+U relaxation (8 atoms, 100 k-points, spin-polarised, 5 steps): 29 s on 4 vCPUs (Intel Xeon).", "Our DFT code, PBEsol+U single point with band energies (8 atoms, 420 k-points, bands at 210 k-points, spin-polarised): 6 s on 16 vCPUs (AMD EPYC).", "Our DFT code, PBEsol+U single point with band energies, 2 runs (8 atoms, 420 k-points, spin-polarised): 8 s (bands at 11 k-points) and 9 s (bands at 42 k-points) on 4 vCPUs (AMD EPYC).", "Our DFT code, PBEsol+U DFPT Γ-point phonons, permittivity and Born charges with their ground state (8 atoms, 168 k-points, 448-point k-mesh for the field's response in a reduced basis, spin-polarised): 4.5 min on 16 vCPUs (Intel Xeon).", "Together these used 78 vCPU-minutes."]}}